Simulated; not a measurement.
{"formula": "Ag2InGaTe4", "space_group": "I-42m", "property": "piezoelectric response", "method": {"name": "r²SCAN+rVV10, from the Berry phases and stresses of strained cells, the Born charges and the vibrations at Γ, at 0 K, with the response to a field in r²SCAN", "program": "dft", "known_error": "In our tests of r²SCAN on three crystals like wurtzite, d₃₃ was 2 to 20% from the measured one, and a soft crystal's coefficients, or those whose electrons' and atoms' parts largely cancel, can be much further off."}, "notes": ["The coefficients are the independent ones of one domain, in Voigt's notation, with x along a and y in the plane of a and b. e is for a held strain, and d for a free crystal.", "The values leave out spin–orbit coupling.", "The remaining notes are on the crystal's structure and ground state.", "r²SCAN+rVV10 puts Cu's and Ag's filled d levels too high, so such a compound's gap is typically 0.6 to 1.1 eV too narrow, and can close.", "With spin–orbit coupling a gap in r²SCAN+rVV10 is usually too narrow, so it needn't be nearer the real one than the gap without."], "caution": "Some of these results are doubtful; see the notes after them.", "values": {"largest_longitudinal_e_C_per_m2": null, "largest_longitudinal_d_pC_per_N": null, "largest_shear_d_pC_per_N": null, "size_of_hydrostatic_d_pC_per_N": null, "largest_longitudinal_g_mV_m_per_N": null, "largest_thickness_coupling_k2_percent": null, "largest_shear_thickness_coupling_k2_percent": null, "largest_clamped_film_e31f_C_per_m2": null, "largest_harvesting_figure_GPa": null, "e_C_per_m2": null, "d_pC_per_N": null}, "structure": {"cell": {"a": 6.249, "c": 12.999}, "sites": [["Ag", "4d", 0, 0.5, 0.25], ["In", "2a", 0, 0, 0], ["Ga", "2b", 0, 0, 0.5], ["Te", "8i", 0.2372, 0.2372, 0.3763]], "relaxed_in": "r²SCAN+rVV10", "starting_structure": "a calculated one from the Alexandria database"}, "ground_state": {"method": "r²SCAN+rVV10", "program": "dft", "energy_above_hull_meV_per_atom": 18, "magnetic_order": "none"}, "notes_on_the_results": {"notes": ["The numbers that follow are only as calculated, and are too unsure to count as results. In r²SCAN+rVV10 the least direct gap is only 0.20 eV, under our limit of 0.3 eV, below which the response to a field may not be converged.", "Piezoelectric stress coefficients, with x along a and y in the plane of a and b: e₁₄ = −0.02 and e₃₆ = −0.08 C/m². Strain coefficients, for a free crystal, as calculated but too unsure to count: d₁₄ = −0.8 and d₃₆ = −3.6 pC/N.", "Elastic constants, with the atoms free and no field: C₁₁ = 58.7, C₁₂ = 42.2, C₁₃ = 41.1, C₃₃ = 61.7, C₄₄ = 19.1 and C₆₆ = 22.4 GPa.", "The longitudinal e is largest in size along (x, y, z) = (0.58, 0.58, 0.58), at −0.04 C/m². Of that, +0.72 comes from the electrons with the atoms held, and −0.76 from the atoms' shifts.", "A plate's most nearly longitudinal thickness vibration has a coupling k² of under 0.1%, however the plate is cut. A shear thickness vibration's k² is up to 0.1%, with the normal along (x, y, z) = (0.68, 0.00, 0.73). Its motion is along (x, y, z) = (0.00, 1.00, 0.00), with an e of 0.05 C/m² in size and a stiffness at zero field of 20.6 GPa. The static permittivity along that normal is 13.0.", "In a film that its substrate holds in the plane, the transverse coefficient e₃₁,f, which is the charge on its faces for a stretch in the plane, is up to 0.08 C/m² in size, with the film's normal along c. With that normal, e₃₁,f is −0.08 C/m² for a stretch along (x, y, z) = (0.71, 0.71, 0.00), against +0.08 for one across that. Of the −0.08, +0.49 comes from the electrons with the atoms held, and −0.57 from the atoms' shifts. The harvesting figure e₃₁,f²/ε is up to 0.1 GPa, with the normal along c, where the film's relative permittivity is 12.2.", "In size, the largest longitudinal d is 1.0 pC/N, along (x, y, z) = (0.58, 0.58, 0.58). The largest voltage coefficient g of a plate with electrodes on its faces, which is d over the free crystal's permittivity, both along its normal, is 8.5 mV m/N, along (x, y, z) = (0.57, 0.57, 0.59). The largest shear coefficient of any cut is 3.6 pC/N in size, with the field along c, and the shear in the plane normal to the field. The crystal isn't polar, so an equal pressure on all sides gives no polarisation.", "No total e here reaches 0.1 C/m², and two programs' values can differ by 0.02 C/m², so e and the figures that follow from it are rough.", "The remaining notes are on the crystal's structure and ground state.", "Another structure of this formula, one from the Materials Project in space group I-4, lies 17 meV per atom below the crystal."]}, "run_times": {"this_property": ["r²SCAN+rVV10 finite-difference Γ-point phonons with their ground state (8 atoms, 147 k-points): 70 s on 16 vCPUs (AMD EPYC).", "r²SCAN DFPT permittivity and Born charges with their ground state (8 atoms, 147 k-points, 8×8×8 k-mesh for the density and further k-points of its own for the field's response): 3.1 min on 16 vCPUs (AMD EPYC).", "r²SCAN+rVV10 single point with Berry-phase polarisation, 5 runs (8 atoms, 8×8×8 k-mesh): 60 s to 1.8 min each on 16 vCPUs (AMD EPYC), summing to 7.2 min.", "Together these used 3.1 vCPU-hours."]}}